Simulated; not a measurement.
{"what": "The least recoil energy that knocks In off a surface, as in sputtering and in the ion step of plasma atomic layer etching", "surface": "bare InP(110)", "kick": "It's given to the In atom, 50° from the outward normal, towards one azimuth that was drawn at random from those with no atom straight ahead.", "series": "Other records change the material, its ending, the modifier, its coverage, the kicked atoms or the angle.", "method": "Born–Oppenheimer molecular dynamics in plane-wave PAW DFT, with r²SCAN in VASP, a cutoff of 400 eV and no dipole correction. It has a shifted 2×2 mesh, Gaussian smearing of 0.08 eV, whose free energy it follows, and the PAW files In_d and P.", "search": "The kicked atoms are given one common velocity, and the rest start still, at 0 K. Velocity Verlet moves them on VASP's forces, with no thermostat and a time step that keeps each move under about 0.1 Å. As bonds stretch, the electrons are solved again from spin-polarised starts, and a lower state is taken. A trial near the threshold then goes back to about where that state became the lower. The energy that it still gains is added to the outward motion of the kicked atoms and their ligands. A trial ends once the leading atom has turned back, or has come clear, with whatever it carries, by 2.5 Å more than the covalent radii's sum and at least 4 Å, or by 0.8 Å less once it's over the whole slab and pulled by under 0.2 eV/Å. One that does neither in 1.6 ps or 700 steps, or that nears the slab's next image, counts as not leaving. One that is clear counts as leaving if it has energy to spare. That is its kinetic energy along the normal, less the binding that remains and the numerical drift of the total energy, of which a hot molecule, or one with atoms that weren't kicked, is charged only its rise's share. The binding comes from the slab and the fragment calculated apart, each neutral and as it stands. Kicks are tried until one that takes it off and one that doesn't lie within 6%. That assumes that a stronger kick never does less, which can fail where the atom runs into others or can take them with it. Where that seemed likely, a weaker kick was tried too.", "limits": "This is one site and one direction, and counts only the first flight. What leaves is taken to be neutral, and the electrons stay in their lowest state that was found. Their total spin is free to change, which a real flight may be too quick for, and would then cost more. There are no vibrations, which would spread the threshold, and no spin–orbit coupling, which would lower it for a heavy open-shell atom. It isn't the ion energy at which sputtering begins, since an ion passes on only part of its energy, and that has to be turned outwards.", "check_against_measurements": "Three thresholds in r²SCAN were checked against electron-beam damage. A threshold's largest part is the energy to free an atom, which was checked by 24 elements' cohesive energies, without zero-point or spin–orbit terms. In r²SCAN those are a mean of 0.36 eV (6%) off, and the differences between elements 0.51 eV (25%), of which 94% have the right sign. The three thresholds meet the marks that were set beforehand, and those differences miss theirs, of 20%. Neither check has a surface of this sort, so it's unchecked.", "slab": "In₃₀P₃₀, over 147 Å². The slab was cut from the bulk crystal, with 5 atomic layers and a bare, relaxed back. The lowest 2 are held. Its lattice is r²SCAN+rVV10's, from our DFT code. Its free atoms were relaxed in r²SCAN in VASP, to a largest force of 0.03 eV/Å.", "threshold_in_r²SCAN": {"eV": 11.2, "between_eV": [10.6, 11.18], "found": "where the spare energy vanishes, by interpolation", "the_In_leaves_just_above_it_as": "In", "ratio_to_the_frozen_removal_energy": 1.88, "note": "After a kick of 10.6 eV, In comes clear, but too slowly along the normal to get away. It then still has 4.7 eV of sideways motion, and wasn't followed further, so it might bounce off, and a kick under this threshold remove it in the end."}, "the_kicked_atoms": {"about": "In r²SCAN, before the kick. Bonds are judged by distance, up to 1.25 times the covalent radii's sum, but none is counted between a compound's cations, and only one for an H on a non-metal. Bader's charges scatter by about 0.1 e between like atoms.", "kicked_mass_Da": 114.8, "depth_of_the_In_under_the_highest_atom_Å": 0.64, "bonds_to_the_rest_Å": {"In–P": [2.51, 2.51, 2.52]}, "in_the_way": "Going straight, a kicked In would pass 3.37 Å from In 50. They're 4.17 Å apart at rest, and their covalent radii sum to 2.84.", "Bader_charges_e": {"the_kicked_In": 0.84, "mean_of_the_atoms_that_hold_it": {"P": -0.84}}, "the_slab's_gap_on_these_k_points_eV": 1.9}, "frozen_removal_energy": {"about": "The energy to take the kicked atoms far away with every atom frozen, theirs and the slab's, as single points on the r²SCAN structure. The slab and the free atoms are each neutral, and each the lowest that a few starting spins led to. The other methods start from r²SCAN's electronic states, and only rVV10 has long-range dispersion. Nothing relaxes, so it's more than a desorption energy.", "eV": {"r²SCAN": 5.93, "r²SCAN+rVV10": 6.17, "PBEsol": 6.35, "RPBE": 5.15, "HSE06": 5.95}, "the_methods": "agree that it costs energy", "spread_eV": 1.2, "spread_%_of_r²SCAN's": 20.2, "moments_in_r²SCAN_μB": {"free In": 1, "the slab that is left": 1.0}}, "trials_in_r²SCAN": [{"kick_eV": 10.6, "outcome": "In comes clear, but would fall back", "after_fs": 307, "steps_calculated": 121, "highest_rise_Å": 5.07, "kinetic_energy_along_the_normal_eV": 0.39, "binding_that_remains_eV": 0.32, "spare_eV": -0.19, "gained_by_changes_of_spin_state_eV": 0.01, "drift_of_the_total_energy_%_of_the_kick": 2.5}, {"kick_eV": 11.18, "outcome": "In leaves", "after_fs": 286, "steps_calculated": 118, "highest_rise_Å": 5.12, "kinetic_energy_along_the_normal_eV": 0.58, "binding_that_remains_eV": 0.33, "spare_eV": 0.01, "gained_by_changes_of_spin_state_eV": 0.01, "drift_of_the_total_energy_%_of_the_kick": 2.2}, {"kick_eV": 11.79, "outcome": "In leaves", "after_fs": 272, "steps_calculated": 117, "highest_rise_Å": 5.2, "kinetic_energy_along_the_normal_eV": 0.79, "binding_that_remains_eV": 0.33, "spare_eV": 0.19, "gained_by_changes_of_spin_state_eV": 0.01, "drift_of_the_total_energy_%_of_the_kick": 2.3}, {"kick_eV": 12.5, "outcome": "In leaves", "after_fs": 251, "steps_calculated": 112, "highest_rise_Å": 5.17, "kinetic_energy_along_the_normal_eV": 1.05, "binding_that_remains_eV": 0.39, "spare_eV": 0.43, "gained_by_changes_of_spin_state_eV": 0.01, "drift_of_the_total_energy_%_of_the_kick": 1.8}, {"kick_eV": 13.39, "outcome": "In leaves", "after_fs": 229, "steps_calculated": 102, "highest_rise_Å": 5.27, "kinetic_energy_along_the_normal_eV": 1.6, "binding_that_remains_eV": 0.47, "spare_eV": 0.81, "gained_by_changes_of_spin_state_eV": 0.46, "drift_of_the_total_energy_%_of_the_kick": 2.4}], "the_slowest_flight_that_left": {"about": "In r²SCAN, after the kick of 11.18 eV. The rise, the kinetic energy and the pull are along the normal, for the centre of mass of the kicked atoms with any ligands that hung on them, less any that have broken away. Their moment is that within the PAW spheres, which hold only part of it.", "columns": ["fs", "rise_Å", "kinetic_energy_eV", "the_cell's_potential_energy_eV", "pull_back_eV_per_Å", "moment_μB"], "rows": [[20.02, 0.55, 4.11, 1.29, 1.68, 0.0], [38.37, 1.01, 3.55, 2.21, 0.96, 0.2], [60.09, 1.52, 3.1, 2.9, 0.68, 0.06], [82.63, 2.02, 2.8, 3.31, 0.54, 0.01], [105.55, 2.51, 2.53, 3.47, 0.57, 0.0], [131.27, 3.02, 2.19, 3.7, 0.75, 0.0], [160.0, 3.54, 1.72, 4.15, 1.03, 0.0], [189.45, 4.01, 1.24, 4.52, 1.06, 0.0], [228.51, 4.51, 0.79, 4.89, 0.62, 0.09], [274.71, 5.0, 0.61, 4.85, 0.23, 0.17]], "hardest_pull_eV_per_Å": 1.76, "at_a_rise_of_Å": 0.66, "as_In_comes_clear": {"angle_from_the_normal_deg": 71, "kinetic_energy_of_its_sideways_motion_eV": 5.05, "kinetic_energy_of_the_slab_eV": 0.84, "largest_move_of_an_atom_of_the_slab_Å": 1.45}}, "least_energy_of_a_particle_that_could_give_the_kick": {"about": "By the kinematics of one elastic head-on collision, from the r²SCAN threshold. They hold only for one direct hit from behind the atom, as by an electron that has crossed a thin foil, and aren't thresholds for a plasma's ions.", "an_ion_eV": {"He": 85.7, "Ne": 21.9, "Ar": 14.6, "Kr": 11.4, "Xe": 11.2}, "an_electron_keV": 415.0}, "tests_of_the_method": {"The frozen removal energy in r²SCAN on a Γ-centred 3×3 mesh": {"eV": 5.93, "difference_eV": -0.01, "difference_%": -0.1}}, "structure": {"about": "In Å, with atoms counted from 0.", "cell": [[12.486, 0.0, 0.0], [0.0, 11.772, 0.0], [0.0, 0.0, 22.8]], "symbols": ["In", "In", "In", "In", "In", "In", "P", "P", "P", "P", "P", "P", "In", "In", "In", "In", "In", "In", "P", "P", "P", "P", "P", "P", "In", "In", "In", "In", "In", "In", "P", "P", "P", "P", "P", "P", "In", "In", "In", "In", "In", "In", "P", "P", "P", "P", "P", "P", "In", "In", "In", "In", "In", "In", "P", "P", "P", "P", "P", "P"], "positions": [[8.323, 0.413, 2.651], [8.323, 6.301, 2.651], [0.0, 0.414, 2.65], [0.0, 6.3, 2.651], [4.163, 0.413, 2.651], [4.162, 6.301, 2.651], [10.404, 1.655, 2.0], [10.405, 7.544, 2.002], [2.082, 1.655, 2.0], [2.081, 7.544, 2.002], [6.243, 1.657, 2.001], [6.243, 7.545, 2.001], [10.403, 2.927, 4.23], [10.406, 8.813, 4.234], [2.083, 2.927, 4.23], [2.08, 8.813, 4.234], [6.243, 2.928, 4.231], [6.243, 8.815, 4.232], [0.0, 4.403, 4.308], [0.0, 10.294, 4.313], [4.162, 4.407, 4.311], [4.161, 10.292, 4.313], [8.323, 4.407, 4.311], [8.325, 10.292, 4.313], [12.485, 5.885, 6.405], [12.485, 0.002, 6.406], [4.166, 5.892, 6.399], [4.167, 0.007, 6.398], [8.318, 5.895, 6.397], [8.319, 0.008, 6.398], [2.08, 7.389, 6.396], [2.081, 1.505, 6.395], [6.241, 7.401, 6.399], [6.241, 1.516, 6.399], [10.405, 7.39, 6.395], [10.405, 1.508, 6.397], [2.077, 8.803, 8.56], [2.077, 2.917, 8.558], [6.24, 8.82, 8.566], [6.238, 2.934, 8.568], [10.4, 8.803, 8.561], [10.397, 2.921, 8.564], [4.154, 10.292, 8.484], [4.154, 4.407, 8.485], [8.324, 10.293, 8.483], [8.32, 4.41, 8.484], [12.483, 10.288, 8.491], [12.481, 4.402, 8.489], [4.148, 0.409, 10.158], [4.148, 6.297, 10.158], [8.318, 0.408, 10.157], [8.317, 6.297, 10.159], [12.481, 0.404, 10.164], [12.482, 6.288, 10.164], [6.234, 1.648, 10.795], [6.233, 7.539, 10.796], [10.4, 1.653, 10.799], [10.401, 7.539, 10.799], [2.071, 1.656, 10.801], [2.07, 7.542, 10.802]], "held_atoms": [0, 1, 2, 3, 4, 5, 6, 7, 8, 9, 10, 11, 12, 13, 14, 15, 16, 17, 18, 19, 20, 21, 22, 23], "kicked_atoms": [48], "direction_of_the_kick": [0.588, -0.491, 0.643], "moves_of_over_0.2_Å_by_the_end_of_the_trial_at_11.18_eV": {"In 37": [0.24, -0.15, -0.08], "In 38": [-0.06, 0.2, 0.28], "P 42": [-0.42, 0.66, 0.32], "P 47": [0.25, -0.04, 0.04], "In 48": [5.26, -6.52, 5.12], "In 50": [0.33, 0.09, -0.02], "In 52": [0.34, -0.07, -0.13], "P 54": [0.02, -0.55, -0.37], "P 56": [0.38, 0.02, -0.04], "P 58": [0.85, -0.95, -0.68]}}, "run_times": ["r²SCAN relaxation in VASP (60 atoms): 1,058 s on 32 vCPUs (AMD EPYC).", "single point in VASP (r²SCAN), 9 runs (59 to 60 atoms): 239 to 1,421 s each on 32 vCPUs (AMD EPYC, Intel Xeon).", "single points of a free atom or molecule in VASP, in several spin states (r²SCAN) (1 atoms): 41 s on 16 vCPUs (Intel Xeon).", "a leg of a r²SCAN trajectory in VASP, 32 runs (60 atoms): 1,666 to 7,103 s each on 32 vCPUs (AMD EPYC, Intel Xeon).", "single points in VASP (r²SCAN, r²SCAN+rVV10, PBEsol, RPBE), 2 runs (59 to 60 atoms): 448 to 511 s each on 32 vCPUs (AMD EPYC, Intel Xeon).", "single points of a free atom or molecule in VASP, in several spin states (r²SCAN, r²SCAN+rVV10, PBEsol, RPBE) (1 atoms): 55 s on 16 vCPUs (AMD EPYC).", "r²SCAN single point in VASP, with Bader's charges by critic2 (60 atoms): 205 s on 32 vCPUs (AMD EPYC).", "single points in VASP (r²SCAN, HSE06), 2 runs (59 to 60 atoms): 2,162 to 6,109 s each on 32 vCPUs (AMD EPYC, Intel Xeon).", "single points of a free atom or molecule in VASP, in several spin states (r²SCAN, HSE06) (1 atoms): 49 s on 16 vCPUs (Intel Xeon)."]}